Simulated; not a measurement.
{"formula": "FeRh2", "space_group": "I4_1/amd", "property": "orbital make-up of the electronic states", "method": {"name": "r²SCAN, with Löwdin's projections of the states", "program": "our DFT code", "known_error": "In our tests on 61 crystals, our DFT code and VASP agreed within 0.05 eV on a centre and 1 point on a share nine times in ten, but another choice of orbitals often changes a share by 10 to 60% of itself, and typically moves a centre by 0.1 eV, or by 0.3 for an early metal's d and 0.7 for a metal's p."}, "notes": ["Our DFT code projects the states on free atoms' orbitals, made orthogonal by Löwdin's method, and our own script averages over energy, so counts and shares are approximate.", "A shell's centre is the mean energy of the middle 80% of its filled states, over all its element's atoms, and its marks are the means around their 10% and 90% points. Its count includes its share of the bonds, so a formally empty shell has one too.", "Energies are from the Fermi level, and states are counted down to −12 eV. A shell may have gaps between its marks, so its centre is a mean and needn't be a level. Weight in a distant band can pull a mark far out, and the centre too.", "Densities of states are of both spins, and are converged to about 5%, except beside narrow peaks and in dips. Those at the Fermi level are averaged over about 0.1 eV, so beside a steep edge they take in its tail.", "The rest of the states lies in shells that aren't named, such as most elements' outer s, or in no orbital, as between the atoms. Most metals' empty p shells aren't projected on, so their neighbours' counts and shares take in part of that weight.", "The remaining notes are on the crystal's structure and ground state.", "r²SCAN puts the magnetic metals Cr, Fe and Co too low in energy beside many of their compounds, so one that has been made can seem unstable, most of all where that element is among its competing phases.", "r²SCAN can give a metal moments that are too large, or that the real one lacks, and can choose the wrong order."], "structure": {"origin_choice": 2, "cell": {"a": 3.735, "c": 23.037}, "sites": [["Fe", "8e", 0, 0.25, 0.2936], ["Rh", "8e", 0, 0.25, 0.1254], ["Rh", "8e", 0, 0.25, 0.7917]], "relaxed_in": "r²SCAN", "starting_structure": "a calculated one from the Alexandria database"}, "values": {"filled_shells": {"Fe 3d": {"electrons_per_atom": 6.4, "centre_eV": -3.54, "lower_mark_eV": -5.4, "upper_mark_eV": -1.0}, "Rh 4d": {"electrons_per_atom": 8.3, "centre_eV": -2.89, "lower_mark_eV": -5.3, "upper_mark_eV": -0.7}}, "states_at_the_fermi_level_per_eV_per_atom": 0.85, "mean_states_per_eV_per_atom_in_ranges_from_the_fermi_level": {"−1.5 to 0 eV": 1.31, "−0.3 to 0 eV": 0.97, "0 to 0.3 eV": 0.83, "0 to 1.5 eV": 1.01}, "shares_at_the_fermi_level_percent": {"Rh 4d": 69, "Fe 3d": 19, "the rest": 12}, "states_at_the_fermi_level_per_eV_per_atom_of_its_element": {"Fe 3d": 0.49, "Rh 4d": 0.88}}, "ground_state": {"method": "r²SCAN", "program": "our DFT code", "energy_above_hull_meV_per_atom": 62, "magnetic_order": "antiferromagnetic"}, "notes_on_the_results": {"notes": ["Within 1.5 eV of the Fermi level the density of states, per eV and atom and averaged over about 0.1 eV, is highest (1.74) at −1.15 eV. Within 1.5 eV of the Fermi level it is lowest (0.81) at +0.15 eV."]}, "run_times": {"this_property": ["Our DFT code, r²SCAN single point with density of states (12 atoms, 10×10×10 k-mesh, 18×18×18 k-mesh for the density of states, spin-polarised): 5.0 min on 16 vCPUs (Intel Xeon)."]}}